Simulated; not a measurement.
{"series": "SiIOH* → SiOH* + I*, on the clean faces of conductors", "what_changes": "the face", "about": "These values are gathered from the members' own records, and the series may have further members that aren't given here. A pair of members is compared in the methods that have both. The methods disagree on it if two put it in opposite orders, each by more than any stated margin, and it's otherwise too close to tell if one is within that margin. Signs are counted likewise. A percentage is null where the mean size is within the margin. Agreement between methods doesn't show that they're right.", "quantities": [{"quantity": "the reaction's energy, in eV", "methods_and_checks": ["Plane-wave PAW DFT. rev-vdW-DF2 made the structures and vibrations, from starts that learned potentials proposed, and r²SCAN+rVV10, optB88-vdW and RPBE are single points on those structures. optB88-vdW is close kin to rev-vdW-DF2, so their agreement shows little, and RPBE has no dispersion, so it binds large fragments too weakly. A star marks what is adsorbed. Each fragment is alone in its cell on a clean face, where a film that grows is crowded and rough. Energies are electronic, with no zero-point energy unless they say so. Against 9 binding energies of H, O and small molecules on Ru, Rh and Ir, derived from measurements, the mean absolute error was 0.33 eV (29% of the mean size) in rev-vdW-DF2, 0.49 (43%) in r²SCAN+rVV10, 0.33 (29%) in optB88-vdW and 0.29 (25%) in RPBE. In rev-vdW-DF2, all of them were too strong. RPBE's error is mostly that of NH₃ and two alkanes, which it binds too weakly or not at all. In rev-vdW-DF2, 7 differences between them of over 0.2 eV (0.61 on average) were 25% off, and 100% had the right sign. So rev-vdW-DF2 missed our pass mark (0.2 eV and 25%, with differences under 50% off and 85% right in sign). Trends between faces are barely tested. No measured case had a halogen, a precursor or a large ligand, or was on Mo or a compound."], "members": [{"member": "CsCl-type RuSi(110)", "rev-vdW-DF2": -0.43, "r²SCAN+rVV10": -0.47, "optB88-vdW": -0.32, "RPBE": -0.26}, {"member": "Mo₃Si(110)", "rev-vdW-DF2": -0.1, "r²SCAN+rVV10": -0.15, "optB88-vdW": -0.07, "RPBE": -0.13}, {"member": "Mo₅Si₃(110)", "rev-vdW-DF2": -0.65, "r²SCAN+rVV10": -0.68, "optB88-vdW": -0.6, "RPBE": -0.52}, {"member": "hexagonal MoSi₂(10-11)", "note": "I* moves an atom of the slab by 0.85 Å, so it doesn't simply lie on the face as that was cut.", "rev-vdW-DF2": -0.47, "r²SCAN+rVV10": -0.61, "optB88-vdW": -0.47, "RPBE": -0.45}, {"member": "tetragonal MoSi₂(110)", "rev-vdW-DF2": -0.16, "r²SCAN+rVV10": -0.26, "optB88-vdW": -0.2, "RPBE": -0.25}, {"member": "tetragonal MoSi₂(112)", "note": "SiOH* moves distant atoms of the slab by up to 0.43 Å, so its energy may include a change of the face itself.", "rev-vdW-DF2": -0.24, "r²SCAN+rVV10": -0.32, "optB88-vdW": -0.15, "RPBE": -0.33}, {"member": "tetragonal WSi₂(112)", "rev-vdW-DF2": -0.2, "r²SCAN+rVV10": -0.29, "optB88-vdW": -0.11, "RPBE": -0.28}], "agreement": {"margin": 0.05, "all methods but RPBE": {"on_each_member's_sign": {"agree": 7, "disagree": 0}, "on_each_pair's_order": {"agree": 16, "disagree": 0, "too_close_to_tell": 5}}, "all methods": {"on_each_member's_sign": {"agree": 7, "disagree": 0}, "on_each_pair's_order": {"agree": 13, "disagree": 1, "too_close_to_tell": 7}}, "r²SCAN+rVV10 against rev-vdW-DF2": {"on_each_member's_sign": {"agree": 7, "disagree": 0}, "on_each_pair's_order": {"agree": 18, "disagree": 0, "too_close_to_tell": 3}, "mean_difference": -0.0757, "mean_absolute_difference_as_percent_of_the_mean_size": 23.6, "mean_absolute_difference_in_changes_between_members_as_percent_of_their_mean_size": 19.6}, "optB88-vdW against rev-vdW-DF2": {"on_each_member's_sign": {"agree": 7, "disagree": 0}, "on_each_pair's_order": {"agree": 16, "disagree": 0, "too_close_to_tell": 5}, "mean_difference": 0.0471, "mean_absolute_difference_as_percent_of_the_mean_size": 18.2, "mean_absolute_difference_in_changes_between_members_as_percent_of_their_mean_size": 27.6}, "RPBE against rev-vdW-DF2": {"on_each_member's_sign": {"agree": 7, "disagree": 0}, "on_each_pair's_order": {"agree": 15, "disagree": 1, "too_close_to_tell": 5}, "mean_difference": 0.00429, "mean_absolute_difference_as_percent_of_the_mean_size": 27.1, "mean_absolute_difference_in_changes_between_members_as_percent_of_their_mean_size": 52.8}}}, {"quantity": "the barrier, as the rise from the reactants to the highest of them, the top and the products, in eV", "methods_and_checks": ["Plane-wave PAW DFT. rev-vdW-DF2 made the structures and vibrations, from starts that learned potentials proposed, and r²SCAN+rVV10, optB88-vdW and RPBE are single points on those structures. optB88-vdW is close kin to rev-vdW-DF2, so their agreement shows little, and RPBE has no dispersion, so it binds large fragments too weakly. A star marks what is adsorbed. Each fragment is alone in its cell on a clean face, where a film that grows is crowded and rough. Energies are electronic, with no zero-point energy unless they say so. Against 15 barriers of small molecules on Ru, Rh, Ir and NiAl, derived from measurements (three are those of functionals that match molecular beams, one of them RPBE), the mean absolute error was 0.41 eV (46% of the mean size) in rev-vdW-DF2, 0.50 (55%) in r²SCAN+rVV10, 0.35 (39%) in optB88-vdW and 0.16 (18%) in RPBE. On average rev-vdW-DF2 put the 7 from the gas 0.56 eV (77%) too low, the 5 splittings on the surface 0.29 eV (31%) too low and the 3 recombinations 0.28 eV (22%) too high. In rev-vdW-DF2, 29 differences between them of over 0.2 eV (0.87 on average) were 58% off, and 86% had the right sign. So rev-vdW-DF2 missed our pass mark (0.2 eV and 25%, with differences under 50% off and 85% right in sign). RPBE met it. Trends between faces are barely tested. No measured case had a halogen, a precursor or a large ligand, or was on Mo or a silicide."], "members": [{"member": "CsCl-type RuSi(110)", "rev-vdW-DF2": 0.07, "r²SCAN+rVV10": 0.07, "optB88-vdW": 0.1, "RPBE": 0.14}, {"member": "Mo₃Si(110)", "rev-vdW-DF2": 0.14, "r²SCAN+rVV10": 0.17, "optB88-vdW": 0.15, "RPBE": 0.17}, {"member": "Mo₅Si₃(110)", "rev-vdW-DF2": 0.29, "r²SCAN+rVV10": 0.33, "optB88-vdW": 0.32, "RPBE": 0.38}, {"member": "hexagonal MoSi₂(10-11)", "note": "I* moves an atom of the slab by 0.85 Å, so it doesn't simply lie on the face as that was cut. On a rigid slab the saddle has no imaginary mode, so its lowest one is left out of the rates. ", "rev-vdW-DF2": 0.41, "r²SCAN+rVV10": 0.36, "optB88-vdW": 0.35, "RPBE": 0.31}, {"member": "tetragonal MoSi₂(110)", "note": "On a rigid slab the saddle has no imaginary mode, so its lowest one is left out of the rates.", "rev-vdW-DF2": 0.0, "r²SCAN+rVV10": 0.0, "optB88-vdW": 0.0, "RPBE": 0.0}, {"member": "tetragonal MoSi₂(112)", "note": "SiOH* moves distant atoms of the slab by up to 0.43 Å, so its energy may include a change of the face itself.", "rev-vdW-DF2": 0.09, "r²SCAN+rVV10": 0.13, "optB88-vdW": 0.11, "RPBE": 0.12}, {"member": "tetragonal WSi₂(112)", "note": "The minimum just after the top lies 0.26 eV below the products apart, so the way back from there is that much higher.", "rev-vdW-DF2": 0.09, "r²SCAN+rVV10": 0.13, "optB88-vdW": 0.12, "RPBE": 0.12}], "agreement": {"margin": 0.05, "all methods but RPBE": {"on_each_member's_sign": {"agree": 6, "disagree": 0, "too_close_to_tell": 1}, "on_each_pair's_order": {"agree": 14, "disagree": 0, "too_close_to_tell": 7}}, "all methods": {"on_each_member's_sign": {"agree": 6, "disagree": 0, "too_close_to_tell": 1}, "on_each_pair's_order": {"agree": 14, "disagree": 1, "too_close_to_tell": 6}}, "r²SCAN+rVV10 against rev-vdW-DF2": {"on_each_member's_sign": {"agree": 6, "disagree": 0, "too_close_to_tell": 1}, "on_each_pair's_order": {"agree": 15, "disagree": 0, "too_close_to_tell": 6}, "mean_difference": 0.0143, "mean_absolute_difference_as_percent_of_the_mean_size": 18.3, "mean_absolute_difference_in_changes_between_members_as_percent_of_their_mean_size": 22.7}, "optB88-vdW against rev-vdW-DF2": {"on_each_member's_sign": {"agree": 6, "disagree": 0, "too_close_to_tell": 1}, "on_each_pair's_order": {"agree": 14, "disagree": 0, "too_close_to_tell": 7}, "mean_difference": 0.00857, "mean_absolute_difference_as_percent_of_the_mean_size": 16.5, "mean_absolute_difference_in_changes_between_members_as_percent_of_their_mean_size": 20.3}, "RPBE against rev-vdW-DF2": {"on_each_member's_sign": {"agree": 6, "disagree": 0, "too_close_to_tell": 1}, "on_each_pair's_order": {"agree": 14, "disagree": 1, "too_close_to_tell": 6}, "mean_difference": 0.0214, "mean_absolute_difference_as_percent_of_the_mean_size": 32.1, "mean_absolute_difference_in_changes_between_members_as_percent_of_their_mean_size": 41.3}}}]}